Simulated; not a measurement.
{"material": "amorphous Sn₅₁In₄₉ oxide", "family": "amorphous oxide semiconductors", "design": {"base": "In", "second": "Sn", "second_percent": 51, "third": null, "third_percent": 0, "fourth": null, "fourth_percent": 0}, "nominal_atomic_percent": {"In": 17.79, "O": 63.7, "Sn": 18.51}, "method": "The learned potential PET-MAD-S 1.6 cooled 6 melts of about 101 atoms (starting temperature 3600 to 3900 K) at 79 to 250 K/ps, with its pressure corrected to DFT's, to 45% of their starting temperature, and then to 300 K in a few ps. r²SCAN+rVV10 then relaxed each glass's atoms and volume at 0 K. Springs kept the hot anions from pairing. So fast a quench leaves more disorder than a real glass has, and the composition may really crystallise or unmix. VASP then calculated the cells in r²SCAN+rVV10 at one k-point, without spin. A cell counts as relaxed if no force is over 0.15 eV/Å. A learned potential proposes how the ions follow a strain or a field, and directions in which it slides are pinned. That can leave one cell's modulus a fifth too high. The moduli are Voigt's averages, an upper bound. Neighbours are counted within 1.32 times the cation's usual distance to its three nearest anions, and their means are over the cations. The mean bond length averages each kind of bond's median. The formation energy is from the elements' crystals and molecules, whose runs had their own cutoff and k-meshes, with no correction. The electrons' responses are plain r²SCAN's. ε∞ is from our DFT code, by perturbation theory on a 3×3×3 mesh, with the cells as VASP had relaxed them. The ions' part of κ is VASP's, with Born charges from a finite field at one k-point. The spectrum is VASP's, of independent electrons on a 3×3×3 mesh, with the empty bands raised by HSE06's shift. Tauc's line is fitted where α is 30,000 to 200,000 per cm, and no gap is given where it ends well below the cells' lowest transitions. The index is at 633 nm, from our DFT code's ε∞, with that spectrum's dispersion.", "check_against_measurements": {"summary": "Against measurements on dense films and bulk glasses of oxides and oxynitrides, this method's mean error, and its root-mean-square error in a change, were: density 1% low and 5% (45 cases); Young's modulus 18% low and 21% (29 cases); index 1% high and 3% (34 cases); dielectric constant κ 3% low and 37% (76 cases); Tauc gap 13% low and 23% (31 cases, and 1 with no value). Over amorphous materials of all sorts, they were 1% high and 2% for 50 bond lengths, and 1% high and 13% for 53 coordination numbers. No formation energy or thermal conductivity was compared. Those cases had ε∞ from VASP's finite field at one k-point, so the index and κ with our DFT code's ε∞ haven't been compared with measurements.", "properties": {"density": {"bar": "met", "least_change_taken_as_resolved": "12%"}, "Young's modulus": {"bar": "missed, with an error in a change of 21% (23% among films), against a bar of 11% and 64% for predicting no change", "least_change_taken_as_resolved": "26%"}, "refractive index": {"bar": "missed, with an error in a change of 4.1% among films, against a bar of 3.5% and 19% for predicting no change", "least_change_taken_as_resolved": "7%"}, "dielectric constant κ": {"bar": "missed, with an error in a change of 37% (45% among films), against a bar of 15% and 90% for predicting no change", "least_change_taken_as_resolved": "57%"}, "mean bond length": {"bar": "missed, with an error in a change of 2.7% among films, against a bar of 2% and 22% for predicting no change", "least_change_taken_as_resolved": "4%"}, "mean coordination number": {"bar": "missed, with an error in a change of 13% (15% among films), against a bar of 10% and 69% for predicting no change", "least_change_taken_as_resolved": "17%"}}}, "density_g_per_cm3": {"mean": 6.697, "standard_error": 0.051, "cells": 6}, "youngs_modulus_gpa": {"mean": 114.508, "standard_error": 4.346, "cells": 6}, "refractive_index": {"mean": 2.161, "standard_error": 0.017, "cells": 4}, "static_dielectric_constant": {"mean": 15.318, "standard_error": 0.785, "cells": 4}, "mean_coordination": {"mean": 5.745, "standard_error": 0.031, "cells": 6}, "mean_bond_length_angstrom": {"mean": 2.106, "standard_error": 0.002, "cells": 6}, "formation_energy_ev_per_atom": {"mean": -1.775, "standard_error": 0.004, "cells": 6}, "reuss_lower_bound_on_youngs_modulus_gpa": 105.301, "neighbours": {"In": {"O": {"number": 5.787, "median_distance_angstrom": 2.159}}, "O": {"In": {"number": 1.619, "median_distance_angstrom": 2.159}, "Sn": {"number": 1.655, "median_distance_angstrom": 2.054}}, "Sn": {"O": {"number": 5.705, "median_distance_angstrom": 2.054}}}, "notes_on_the_results": {"remarks": ["1 of the 6 melts showed Bragg peaks at first, and ended amorphous only when cooled again, faster.", "HSE06's highest filled and lowest empty levels at Γ, which may be a defect's, lie 2.21, 2.06, 1.83, 2.23 eV apart in the cells. It puts the six levels on each side of the gap 1.08 eV further apart, on average, than r²SCAN does.", "No Tauc gap is given, since the fitted line ends below the cells' lowest transitions.", "The cells' own indices are 2.128, 2.204, 2.169, 2.141, and those cells' mean density is 6.710 g/cm³."]}, "run_times": ["r²SCAN response to a field in our DFT code, 4 runs (99 to 102 atoms): 29 to 30 s each on one H100."]}